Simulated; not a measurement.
{"title": "First ligand exchange, on α-cristobalite SiO₂(101) with 4.9 single silanols per nm²: Mn(iPr-amd)₂ binds at O–H and loses iPr-amd as HiPr-amd", "sort": "first ligand exchange", "process": "Steps of this sort occur in a precursor's half-cycle of atomic layer deposition. These molecules and this surface are one of many combinations that were calculated for comparison, and need not be a working process.", "equation": "O–H* + Mn(iPr-amd)₂ → O–Mn(iPr-amd)* + HiPr-amd", "notation": "A star marks what is bound to the surface. iPr-amd is N,N'-diisopropylacetamidinato.", "surface": "α-cristobalite SiO₂(101) with 4.9 single silanols per nm²", "molecules": ["Mn(iPr-amd)₂, bis(N,N'-diisopropylacetamidinato)manganese", "HiPr-amd, N,N'-diisopropylacetamidine"], "series": [{"series": "on several surfaces: Mn(iPr-amd)₂ binds at X–H and loses iPr-amd as HiPr-amd", "what_changes": "the surface", "here": "α-cristobalite SiO₂(101) with 4.9 single silanols per nm²"}, {"series": "on α-cristobalite SiO₂(101) with 4.9 single silanols per nm²: M(iPr-amd)₂ binds at O–H and loses iPr-amd as HiPr-amd", "what_changes": "the central atom M", "here": "Mn"}, {"series": "on α-cristobalite SiO₂(101) with 4.9 single silanols per nm²: MnL₂ binds at O–H and loses L as HL", "what_changes": "the ligand L", "here": "iPr-amd"}], "method": {"slab": "The slab was cut from the bulk crystal, with two sheets of tetrahedra. Its lowest layers are held at the bulk's places, and their cut bonds are capped with H. Its top was annealed with the learned potential PET-MAD-S 1.6, and r²SCAN+rVV10 then chose among several forms. The cell has r²SCAN+rVV10's own lattice constants. For this record DFT relaxed all but the 40 held atoms of the slab's 112 (Si₃₂H₁₆O₆₄), in a periodic cell of 12.86 by 12.86 Å at 99° (1.63 nm²) that is 30 Å high.", "dft": "Plane-wave PAW DFT in our DFT code, with a cutoff of 540 eV (around which the plane waves fade out), the Γ point alone, Gaussian smearing of 0.01 eV and a dipole correction. Each gas is one molecule in a box, at the same cutoff. Structures were converged on r²SCAN+rVV10's own forces, to 0.03 eV/Å unless a doubt says otherwise, by our optimiser, in which a learned potential only chooses the next point. Each energy is then a single point with a search for lower electronic states, magnetic ones included. The values in HSE06-D3(BJ), rev-vdW-DF2, RPBE and ωB97M-V are such single points on r²SCAN+rVV10's structures, and not those methods' own minima or saddles. RPBE has no dispersion term, so can put a state that dispersion binds, as it does a large adsorbed molecule, far too high. The values on a finer k-mesh are single points on the same structures. VASP 6.6.1 repeated r²SCAN+rVV10's single points, with its own PAW datasets and a cutoff of 600 eV.", "search": "Paths were searched with the potential PET-MAD (PET-MAD-S 1.6, learned from r²SCAN without spin), with D3(BJ) added. From 16 choices of reacting atoms it relaxed 259 poses with the bonds half made, tried to climb from 34 of them to saddles, and drove the bonds from 20 other starts, and found 40 paths, repeats included. The choices were of these sorts: at an OH bonded to one Si, with that group's own hydrogen; at an OH bonded to one Si, with the proton of a neighbour, an OH bonded to one Si; at an OH bonded to one Si, with that group's own hydrogen, from a start that also touches an OH bonded to one Si. A second learned potential made 192 further searches for saddles and relaxed 200 poses of the adsorbed gas. The path that is given began as the second potential's proposal. 8 of the lowest paths were then tried in DFT. The record gives one that runs downhill from the gas if there is one, and otherwise the lowest, preferring those without side reactions. Each saddle has a negative curvature in DFT, and was followed down on both sides. A lower path, or another reaction altogether, may exist. Any barrier between the gas and the path's start wasn't searched for in DFT.", "zero_point_terms": "They are harmonic, from the vibrations of 13 atoms at and around the reacting bonds, with all the others held. Each is for r²SCAN+rVV10's own states, and needn't suit a method whose value is between others. None is given for a value whose free molecule isn't wholly among those atoms.", "warnings": "The optimiser's points go through the program's interface for dynamics, which can warn of a trajectory's energy whenever the search jumps to an unrelated structure. A real change of electronic state at a given structure shows against its single point, and is then listed as a doubt."}, "known_errors": ["This sort of step missed our check against measurements. Against 4 measured apparent activation energies, of silanes with silica's OH and of water with Al–CH₃, with zero-point terms added, r²SCAN+rVV10 was off by 0.27 eV on average (31% of their mean size), and too low in 2. On the same structures the error was 0.26 eV (30%) in HSE06-D3(BJ), 0.28 eV (33%) in rev-vdW-DF2, 0.48 eV (56%) in RPBE. Of 5 differences over 0.3 eV between those cases, r²SCAN+rVV10 had the right sign in 3, and was off by 0.45 eV (55%) on average. One reference was measured in supercritical CO₂, and one is our slope through two measured rates. No barrier of a metal precursor, or on a nitride, was checked. As a rough test of energies, one molecule's ligand exchanges in r²SCAN+rVV10 released this share of a whole cycle's measured heat, which includes the film's condensation: 72% for Al₂O₃.", "In 97 random steps of this kind, searched with one potential, a second search with twice the tries found a path more than 0.1 eV lower, or one with no barrier, in 16, where barriers averaged 0.9 eV. Three slower ones hadn't ended, and neither search can find a mechanism that wasn't among its routes.", "On our structures, mostly of non-metals, VASP's single points repeated 133 of r²SCAN+rVV10's barriers to 0.008 eV on average (1% of their mean size), and 159 reaction energies to 0.012 eV (1%). A finer k-mesh moved such values by under 0.01 eV on average (under 1%), and by 0.17 eV at most.", "Energies are electronic ones, extrapolated to no smearing, with no zero-point, thermal or entropy terms and no spin–orbit coupling. They hold for this slab and coverage, and the slab's size wasn't varied for this case."], "doubts": ["Some of these results are doubtful; see the notes after them."], "reacting_bonds": {"site_and_mechanism": "at an OH bonded to one Si, with that group's own hydrogen", "bonds_to_form": ["H102–N144", "Mn113–O98"], "bonds_to_break": ["O98–H102"], "bonds_free_to_break_or_stay": ["Mn113–N144", "Mn113–N147"]}, "outcome": "One saddle was found on the path. The path's largest rise is from the path's end to the products apart.", "values": [{"quantity": "barrier", "definition": "The energy of the saddle less that of the adsorbed complex. The path itself starts 0.08 eV above the latter, and no barrier between those two was calculated.", "eV": {"r²SCAN+rVV10": 0.15, "HSE06-D3(BJ)": 0.14, "rev-vdW-DF2": 0.21, "RPBE": 0.65, "ωB97M-V": 0.18, "r²SCAN+rVV10 on a finer k-mesh": 0.14, "r²SCAN+rVV10 in VASP": 0.13}, "agreement": "The slab's 4 methods with dispersion span 0.07 eV, or 47% of r²SCAN+rVV10's value.", "zero_point_term_to_add_eV": {"r²SCAN+rVV10": -0.09}}, {"quantity": "saddle's energy from the gas", "definition": "The energy of the saddle less that of the reactants apart. It's negative where the saddle lies below the gas's level.", "eV": {"r²SCAN+rVV10": -1.11, "HSE06-D3(BJ)": -1.21, "rev-vdW-DF2": -0.87, "RPBE": 1.28, "ωB97M-V": -1.15, "r²SCAN+rVV10 on a finer k-mesh": -1.11, "r²SCAN+rVV10 in VASP": -1.16}, "agreement": "The slab's 4 methods with dispersion agree on the sign, and span 0.34 eV, or 31% of r²SCAN+rVV10's value. RPBE, without dispersion, has the opposite sign to r²SCAN+rVV10."}, {"quantity": "reverse barrier", "definition": "The energy of the saddle less that of the path's end.", "eV": {"r²SCAN+rVV10": 0.57, "HSE06-D3(BJ)": 0.55, "rev-vdW-DF2": 0.56, "RPBE": 0.49, "ωB97M-V": 0.67, "r²SCAN+rVV10 on a finer k-mesh": 0.57}, "agreement": "The slab's 4 methods with dispersion span 0.12 eV, or 21% of r²SCAN+rVV10's value.", "zero_point_term_to_add_eV": {"r²SCAN+rVV10": -0.14}}, {"quantity": "largest rise", "definition": "Each method's own largest rise from one state to a later one, between the reactants and the products, among the states that it calculated. In r²SCAN+rVV10 it's from the path's end to the products apart.", "eV": {"r²SCAN+rVV10": 0.87, "HSE06-D3(BJ)": 0.9, "rev-vdW-DF2": 0.76, "RPBE": 1.28, "ωB97M-V": 0.94, "r²SCAN+rVV10 on a finer k-mesh": 0.87}, "agreement": "The slab's 4 methods with dispersion span 0.18 eV, or 21% of r²SCAN+rVV10's value."}, {"quantity": "adsorption energy", "definition": "The energy of the adsorbed complex less that of the reactants apart. It's negative where the gas binds, before it reacts. Only places near the reacting sites were searched.", "eV": {"r²SCAN+rVV10": -1.26, "HSE06-D3(BJ)": -1.35, "rev-vdW-DF2": -1.08, "RPBE": 0.63, "ωB97M-V": -1.33, "r²SCAN+rVV10 on a finer k-mesh": -1.26, "r²SCAN+rVV10 in VASP": -1.29}, "agreement": "The slab's 4 methods with dispersion agree on the sign, and span 0.27 eV, or 21% of r²SCAN+rVV10's value. RPBE, without dispersion, has the opposite sign to r²SCAN+rVV10."}, {"quantity": "reaction energy", "definition": "The energy of the products apart less that of the reactants apart. It's negative where the step releases energy. The surface after was relaxed from this path's end, and may not be in its lowest form.", "eV": {"r²SCAN+rVV10": -0.81, "HSE06-D3(BJ)": -0.87, "rev-vdW-DF2": -0.66, "RPBE": 0.07, "ωB97M-V": -0.88, "r²SCAN+rVV10 on a finer k-mesh": -0.82, "r²SCAN+rVV10 in VASP": -0.83}, "agreement": "The slab's 4 methods with dispersion agree on the sign, and span 0.22 eV, or 27% of r²SCAN+rVV10's value. RPBE, without dispersion, has the opposite sign to r²SCAN+rVV10."}, {"quantity": "reaction energy before anything leaves", "definition": "The energy of the path's end less that of the reactants apart.", "eV": {"r²SCAN+rVV10": -1.69, "HSE06-D3(BJ)": -1.77, "rev-vdW-DF2": -1.42, "RPBE": 0.79, "ωB97M-V": -1.82, "r²SCAN+rVV10 on a finer k-mesh": -1.69}, "agreement": "The slab's 4 methods with dispersion agree on the sign, and span 0.40 eV, or 24% of r²SCAN+rVV10's value. RPBE, without dispersion, has the opposite sign to r²SCAN+rVV10."}, {"quantity": "desorption energy of what leaves", "definition": "The energy of the products apart less that of the path's end. It includes the surface's relaxation afterwards, and no barrier to it was searched for.", "eV": {"r²SCAN+rVV10": 0.87, "HSE06-D3(BJ)": 0.9, "rev-vdW-DF2": 0.76, "RPBE": -0.72, "ωB97M-V": 0.94, "r²SCAN+rVV10 on a finer k-mesh": 0.87}, "agreement": "The slab's 4 methods with dispersion agree on the sign, and span 0.18 eV, or 21% of r²SCAN+rVV10's value. RPBE, without dispersion, has the opposite sign to r²SCAN+rVV10."}], "rate_constants": {"about": "log₁₀ of rates in s⁻¹ over one saddle at one site, by harmonic transition-state theory. Each takes its method's energies, and r²SCAN+rVV10's quantum vibrations of the atoms that the zero-point terms cover, with those under 50 cm⁻¹ raised to that. The spread is that of the methods with dispersion. It isn't the whole error, since tunnelling, other paths, anharmonic motion and the other atoms' entropy are left out. None is given where a barrier is too low for the theory, or from a molecule that the method binds by under 3kT. They haven't been checked against measurements, and aren't rates of growth or etching.", "tables": [{"of": "From the adsorbed complex over the saddle. The molecule can desorb instead, so this doesn't rank gases by how readily they react. The products lie above this saddle, so the whole step can be far slower.", "rates": [{"celsius": 100, "log10_per_second": {"r²SCAN+rVV10": 11.9, "HSE06-D3(BJ)": 12.0, "rev-vdW-DF2": 11.0, "RPBE": null, "ωB97M-V": 11.4}, "spread_in_decades": 1.0}, {"celsius": 200, "log10_per_second": {"r²SCAN+rVV10": 12.1, "HSE06-D3(BJ)": null, "rev-vdW-DF2": 11.4, "RPBE": null, "ωB97M-V": 11.7}}, {"celsius": 300, "log10_per_second": {"r²SCAN+rVV10": null, "HSE06-D3(BJ)": null, "rev-vdW-DF2": 11.6, "RPBE": null, "ωB97M-V": 11.9}}, {"celsius": 400, "log10_per_second": {"r²SCAN+rVV10": null, "HSE06-D3(BJ)": null, "rev-vdW-DF2": 11.8, "RPBE": null, "ωB97M-V": 12.1}}]}, {"of": "Backwards from the path's end over the saddle. The molecule can desorb instead, so this doesn't rank gases by how readily they react.", "rates": [{"celsius": 100, "log10_per_second": {"r²SCAN+rVV10": 6.9, "HSE06-D3(BJ)": 7.2, "rev-vdW-DF2": 7.1, "RPBE": null, "ωB97M-V": 5.7}, "spread_in_decades": 1.5}, {"celsius": 200, "log10_per_second": {"r²SCAN+rVV10": 8.2, "HSE06-D3(BJ)": 8.4, "rev-vdW-DF2": 8.3, "RPBE": null, "ωB97M-V": 7.2}, "spread_in_decades": 1.2}, {"celsius": 300, "log10_per_second": {"r²SCAN+rVV10": 9.0, "HSE06-D3(BJ)": 9.2, "rev-vdW-DF2": 9.1, "RPBE": null, "ωB97M-V": 8.2}, "spread_in_decades": 1.0}, {"celsius": 400, "log10_per_second": {"r²SCAN+rVV10": 9.6, "HSE06-D3(BJ)": 9.7, "rev-vdW-DF2": 9.7, "RPBE": null, "ωB97M-V": 8.9}, "spread_in_decades": 0.8}]}]}, "notes": ["A separate search over sites and conformers found no product of this equation alone that lies more than 0.05 eV below this path's.", "VASP ended with another total moment in the path's end, so its values from there aren't repeats of the same electronic state, and are left out."], "states": {"about": "All of these are r²SCAN+rVV10's, unless a key names another method. An atom's number is its place in the cell, and a bonded neighbour is any atom within about 1.3 times the sum of the covalent radii, which at a saddle can be a mere contact. Energies count from the surface before the step, with any arriving gas far away. An imaginary wavenumber is from DFT's curvature along a direction that the optimiser's model gave, so its size is a lower limit. Stiff vibrations are the harmonic ones above 1300 cm⁻¹, of the atoms around the reacting bonds alone. Atoms' moments are Hirshfeld's. A slab's gap and edges are those of the whole thin slab at its k-points, surface states and underside included, so they aren't the material's own. Where a molecule has no bound empty level, its LUMO is a state of its box. The dipole is the whole cell's, and is positive where its positive end is on top.", "in_order": [{"state": "the surface before the step", "is": "a minimum", "lengths_Å": {"O98–H102": 0.97}, "stiff_vibrations_per_cm": [3735], "bonded_neighbours_Å": {"O98": "H102 0.97, Si74 1.63", "H102": "O98 0.97"}, "bader_charges_e": {"O98": -1.46, "H102": 0.62}, "gap_eV": {"r²SCAN+rVV10": 6.72, "HSE06-D3(BJ)": 7.77}, "band_edges_from_the_vacuum_eV": {"r²SCAN+rVV10": {"highest_filled": -8.31, "lowest_empty": -1.59}, "HSE06-D3(BJ)": {"highest_filled": -9.17, "lowest_empty": -1.4}}, "dipole_e_Å": -0.08}, {"state": "the arriving gas", "is": "a molecule of MnC₁₆H₃₄N₄", "lengths_Å": {"Mn113–N144": 2.09, "Mn113–N147": 2.09}, "stiff_vibrations_per_cm": [1323, 1334, 1466, 1492, 2943, 2963], "bonded_neighbours_Å": {"Mn113": "N144 2.09, N120 2.09, N147 2.09, N117 2.09", "N144": "C145 1.33, C142 1.45, Mn113 2.09", "N147": "C145 1.33, C148 1.45, Mn113 2.09"}, "bader_charges_e": {"Mn113": 1.39, "N144": -1.34, "N147": -1.33}, "moments_muB": {"molecule": 5.0, "Mn113": 4.55}, "homo_lumo_gap_eV": {"r²SCAN+rVV10": 3.2, "HSE06-D3(BJ)": 4.22}}, {"state": "the adsorbed complex", "is": "a minimum off the path, the lowest that was found with the gas whole, which may lie at another site", "energy_eV": -1.26, "lengths_Å": {"Mn113–N144": 2.12, "Mn113–N147": 2.14, "N147–H102": 1.66, "N120–H110": 2.05}, "stiff_vibrations_per_cm": [1329, 1340, 1405, 1510, 2824, 2935, 2981], "bonded_neighbours_Å": {"H102": "O98 1.01", "H110": "O106 0.98", "Mn113": "N117 2.09, N144 2.12, N147 2.14, N120 2.14", "N120": "C118 1.34, C121 1.47, Mn113 2.14", "N144": "C145 1.32, C142 1.46, Mn113 2.12", "N147": "C145 1.35, C148 1.47, Mn113 2.14"}, "bader_charges_e": {"H102": 0.63, "H110": 0.63, "Mn113": 1.39, "N120": -1.3, "N144": -1.33, "N147": -1.31, "sum over the atoms from the gas": 0.13}, "moments_muB": {"cell": 5.0, "Mn113": 4.58}, "gap_eV": {"r²SCAN+rVV10": 2.84, "HSE06-D3(BJ)": 4.26}, "dipole_e_Å": 0.64}, {"state": "the path's start", "is": "a minimum", "energy_eV": -1.18, "lengths_Å": {"H102–N144": 1.68, "Mn113–O98": 2.85, "O98–H102": 1.01, "Mn113–N144": 2.19, "Mn113–N147": 2.11}}, {"state": "the saddle", "is": "a saddle", "energy_eV": -1.11, "lengths_Å": {"H102–N144": 1.34, "Mn113–O98": 2.42, "O98–H102": 1.15, "Mn113–N144": 2.37, "Mn113–N147": 2.11}, "angles_deg": {"O98–H102–N144": 165, "Mn113–N144–H102": 67, "H102–O98–Mn113": 66, "N144–Mn113–O98": 62, "N147–Mn113–O98": 93}, "imaginary_wavenumber_per_cm": 465, "stiff_vibrations_per_cm": [1306, 1341, 1345, 1388, 1506, 1581, 2976, 3051], "bonded_neighbours_Å": {"O98": "H102 1.15, Si74 1.60", "H102": "O98 1.15, N144 1.34", "Mn113": "N147 2.11, N120 2.14, N117 2.19, N144 2.37", "N144": "H102 1.34, C145 1.36, C142 1.46, Mn113 2.37", "N147": "C145 1.32, C148 1.47, Mn113 2.11"}, "bader_charges_e": {"O98": -1.53, "H102": 0.58, "Mn113": 1.44, "N144": -1.3, "N147": -1.32}, "moments_muB": {"cell": 5.0, "Mn113": 4.61}, "gap_eV": {"r²SCAN+rVV10": 2.67, "HSE06-D3(BJ)": 4.16}, "dipole_e_Å": 0.63}, {"state": "the path's end", "is": "a minimum", "energy_eV": -1.69, "lengths_Å": {"H102–N144": 1.02, "Mn113–O98": 2.02, "O98–H102": 1.99, "Mn113–N144": 3.14, "Mn113–N147": 2.11}, "bonded_neighbours_Å": {"O98": "Si74 1.58, Mn113 2.02", "H102": "N144 1.02", "Mn113": "O98 2.02, N120 2.08, N147 2.11, N117 2.41", "N144": "H102 1.02, C145 1.35, C142 1.46", "N147": "C145 1.31, C148 1.47, Mn113 2.11"}, "bader_charges_e": {"O98": -1.58, "H102": 0.45, "Mn113": 1.44, "N144": -1.27, "N147": -1.31}, "moments_muB": {"cell": 5.0, "Mn113": 4.58}, "gap_eV": {"r²SCAN+rVV10": 2.7, "HSE06-D3(BJ)": 4.25}, "dipole_e_Å": 0.66}, {"state": "the surface after the step", "is": "a minimum", "lengths_Å": {"Mn113–O98": 1.91}, "bonded_neighbours_Å": {"O98": "Si74 1.57, Mn113 1.91", "Mn113": "O98 1.91, O105 2.31, N117 2.09, N120 2.15"}, "bader_charges_e": {"O98": -1.57, "Mn113": 1.46}, "moments_muB": {"cell": 5.0, "Mn113": 4.57}, "gap_eV": {"r²SCAN+rVV10": 3.18, "HSE06-D3(BJ)": 4.45}, "band_edges_from_the_vacuum_eV": {"r²SCAN+rVV10": {"highest_filled": -4.4, "lowest_empty": -1.21}, "HSE06-D3(BJ)": {"highest_filled": -5.38, "lowest_empty": -0.92}}, "dipole_e_Å": 0.49, "other_bonds_since_the_reactants": "O105–Mn113 formed"}, {"state": "the leaving gas", "is": "a molecule of C₈H₁₈N₂", "lengths_Å": {"H102–N144": 1.01}, "stiff_vibrations_per_cm": [1349, 1367, 1512, 1671, 2942, 3055, 3608], "bonded_neighbours_Å": {"H102": "N144 1.01", "N144": "H102 1.01, C145 1.37, C142 1.46", "N147": "C145 1.28, C148 1.45"}, "bader_charges_e": {"H102": 0.38, "N144": -1.21, "N147": -1.26}, "homo_lumo_gap_eV": {"r²SCAN+rVV10": 4.92, "HSE06-D3(BJ)": 5.2}}]}, "structures": {"about": "Positions in Å of the reacting groups and the atoms that hold them, with the vacuum along +z. The slab is periodic in its plane, so two bonded atoms may be printed a cell apart. The minima and saddles are r²SCAN+rVV10's.", "the path's start": "Si74 1.15 10.61 12.40; O98 1.24 11.28 13.86; H102 1.00 10.71 14.66; Mn113 0.03 12.26 16.25; C114 -2.19 14.92 17.90; C115 -0.83 14.64 18.52; C116 -0.97 13.82 19.80; N117 0.00 13.92 17.57; C118 1.25 14.25 17.32; C119 1.98 15.31 18.08; N120 1.77 13.57 16.27; C121 3.21 13.31 16.09; C122 4.02 14.49 15.54; C123 3.88 12.70 17.32; H124 -2.09 15.49 16.97; H125 -2.70 13.98 17.66; H126 -2.83 15.48 18.58; H127 -0.37 15.60 18.77; H128 0.00 13.66 20.27; H129 -1.40 12.84 19.57; H130 -1.63 14.32 20.52; H131 1.68 16.29 17.70; H132 3.05 15.23 17.96; H133 1.74 15.28 19.14; H134 3.23 12.55 15.31; H135 5.03 14.15 15.30; H136 4.10 15.32 16.25; H137 3.58 14.89 14.62; H138 4.84 12.27 17.03; H139 3.26 11.91 17.74; H140 4.07 13.44 18.10; C141 1.52 9.14 18.15; C142 1.40 9.09 16.62; C143 2.77 9.28 15.97; N144 0.48 10.12 16.15; C145 -0.85 9.87 16.12; C146 -1.39 8.47 16.23; N147 -1.60 10.95 15.97; C148 -3.06 10.90 16.06; C149 -3.49 10.85 17.53; C150 -3.68 12.09 15.36; H151 0.54 9.01 18.62; H152 2.19 8.37 18.52; H153 1.91 10.12 18.46; H154 1.04 8.10 16.34; H155 2.71 9.13 14.89; H156 3.14 10.29 16.16; H157 3.49 8.57 16.37; H158 -1.15 8.04 17.20; H159 -2.47 8.44 16.09; H160 -0.93 7.84 15.47; H161 -3.42 10.00 15.57; H162 -4.57 10.80 17.61; H163 -3.06 9.98 18.04; H164 -3.15 11.74 18.05; H165 -3.47 12.05 14.29; H166 -3.30 13.03 15.75; H167 -4.77 12.08 15.48", "the saddle": "Si74 1.11 10.62 12.46; O98 1.08 11.21 13.95; H102 0.87 10.47 14.82; Mn113 0.03 12.21 15.89; C114 -2.32 14.91 17.58; C115 -0.96 14.64 18.21; C116 -1.11 13.88 19.53; N117 -0.12 13.89 17.29; C118 1.17 14.13 17.18; C119 1.88 15.15 18.04; N120 1.76 13.45 16.18; C121 3.20 13.19 16.07; C122 4.03 14.38 15.59; C123 3.81 12.54 17.31; H124 -2.21 15.40 16.61; H125 -2.86 13.98 17.43; H126 -2.92 15.56 18.22; H127 -0.50 15.62 18.43; H128 -0.15 13.73 20.01; H129 -1.55 12.90 19.34; H130 -1.76 14.42 20.22; H131 1.65 16.15 17.66; H132 2.95 15.02 18.01; H133 1.55 15.10 19.08; H134 3.25 12.45 15.27; H135 5.05 14.05 15.39; H136 4.08 15.19 16.32; H137 3.63 14.80 14.66; H138 4.78 12.11 17.05; H139 3.17 11.74 17.67; H140 3.96 13.25 18.13; C141 1.50 8.93 18.00; C142 1.40 8.86 16.47; C143 2.77 9.06 15.84; N144 0.49 9.89 15.97; C145 -0.85 9.72 16.05; C146 -1.44 8.35 16.28; N147 -1.56 10.82 15.90; C148 -3.02 10.81 16.03; C149 -3.40 10.82 17.51; C150 -3.63 12.00 15.30; H151 0.52 8.82 18.47; H152 2.15 8.15 18.38; H153 1.91 9.90 18.30; H154 1.05 7.87 16.19; H155 2.73 8.94 14.76; H156 3.16 10.06 16.07; H157 3.48 8.32 16.23; H158 -1.14 7.96 17.26; H159 -2.52 8.35 16.22; H160 -1.04 7.66 15.53; H161 -3.42 9.90 15.57; H162 -4.49 10.80 17.62; H163 -2.98 9.97 18.04; H164 -3.02 11.73 17.99; H165 -3.46 11.92 14.23; H166 -3.19 12.94 15.64; H167 -4.71 12.03 15.47", "the path's end": "Si74 1.10 10.62 12.50; O98 1.00 11.21 13.96; H102 1.00 9.72 15.28; Mn113 -0.04 12.05 15.48; C114 -2.61 14.92 17.22; C115 -1.22 14.78 17.82; C116 -1.32 14.32 19.28; N117 -0.39 13.87 17.02; C118 0.91 13.99 17.05; C119 1.67 14.97 17.90; N120 1.55 13.22 16.13; C121 2.98 12.88 16.12; C122 3.94 14.05 15.93; C123 3.38 11.99 17.29; H124 -2.57 15.15 16.16; H125 -3.18 14.00 17.34; H126 -3.15 15.72 17.74; H127 -0.76 15.78 17.81; H128 -0.34 14.20 19.74; H129 -1.84 13.36 19.33; H130 -1.89 15.04 19.87; H131 2.06 15.76 17.26; H132 2.52 14.49 18.38; H133 1.05 15.42 18.67; H134 3.07 12.27 15.22; H135 4.92 13.66 15.64; H136 4.08 14.64 16.83; H137 3.61 14.72 15.13; H138 4.40 11.61 17.14; H139 2.70 11.14 17.38; H140 3.37 12.53 18.24; C141 1.29 7.54 17.63; C142 1.29 7.78 16.12; C143 2.71 8.01 15.63; N144 0.51 8.97 15.77; C145 -0.80 9.18 16.02; C146 -1.65 7.98 16.32; N147 -1.27 10.40 15.95; C148 -2.69 10.63 16.28; C149 -2.82 10.88 17.78; C150 -3.21 11.82 15.49; H151 0.29 7.37 18.03; H152 1.89 6.66 17.86; H153 1.72 8.40 18.15; H154 0.88 6.91 15.61; H155 2.72 8.27 14.58; H156 3.18 8.82 16.18; H157 3.31 7.11 15.76; H158 -2.10 8.04 17.31; H159 -2.48 7.97 15.60; H160 -1.10 7.05 16.22; H161 -3.29 9.76 16.00; H162 -3.86 11.08 18.05; H163 -2.47 10.02 18.36; H164 -2.21 11.74 18.05; H165 -3.21 11.61 14.42; H166 -2.60 12.70 15.67; H167 -4.23 12.06 15.78"}, "notes_on_the_results": {"doubts": ["Another proposed path, which might be lower, came to nothing in DFT. The path has a hump, at which no saddle was found."]}, "run_times": ["search for the step's paths with the learned potential PET-MAD and D3(BJ) (167 atoms): 8,007 s on 16 vCPUs (Intel Xeon).", "first guesses at the step's saddles with the learned potential PET-MAD and D3(BJ) (167 atoms): 721 s on 16 vCPUs (Intel Xeon).", "searches for saddles and their ends with a learned potential, and not DFT, 3 runs (167 atoms): 42 to 405 s each on one shared H100.", "relaxations with a learned potential, and not DFT, 2 runs (139 to 167 atoms): 55 to 63 s each on one shared H100.", "checks of the proposed structures with the learned potential PET-MAD and D3(BJ), 2 runs (167 atoms): 266 to 1,224 s each on 8 vCPUs (AMD EPYC).", "r²SCAN+rVV10 relaxation in our DFT code, with the learned potential PET-MAD choosing the steps, 10 runs (112 to 167 atoms): 39 to 980 s each on 16 vCPUs (AMD EPYC, Intel Xeon).", "r²SCAN+rVV10 single point in our DFT code, with a search for lower electronic states, 14 runs (112 to 167 atoms): 45 to 632 s each on 16 vCPUs (AMD EPYC, AMD EPYC 9755, Intel Xeon, Intel Xeon 6975P-C).", "r²SCAN+rVV10 relaxation of a molecule in our DFT code, with the learned potential PET-MAD choosing the steps (55 atoms): 225 s on 16 vCPUs (AMD EPYC).", "r²SCAN+rVV10 single point of a molecule in our DFT code, with a search for lower electronic states, 2 runs (55 atoms): 135 to 365 s each on 16 vCPUs (AMD EPYC, Intel Xeon).", "r²SCAN+rVV10 search for saddles and their ends in our DFT code, with the learned potential PET-MAD choosing the steps (167 atoms): 41,584 s on 16 vCPUs (Intel Xeon).", "search for the lowest product with the learned potential PET-MAD and D3(BJ) (167 atoms): 1,037 s on 16 vCPUs (Intel Xeon).", "r²SCAN+rVV10 relaxation of a molecule in our DFT code, with the learned potential PET-MAD choosing the steps, 2 runs (28 atoms): 59 to 222 s each on 8 vCPUs (AMD EPYC, Intel Xeon).", "r²SCAN+rVV10 single point of a molecule in our DFT code, with a search for lower electronic states, 3 runs (28 atoms): 67 to 93 s each on 8 vCPUs (AMD EPYC 9755, Intel Xeon).", "rev-vdW-DF2 single point of a molecule in our DFT code, with a search for lower electronic states (55 atoms): 166 s on 16 vCPUs (Intel Xeon).", "RPBE single point of a molecule in our DFT code, with a search for lower electronic states (55 atoms): 89 s on 16 vCPUs (Intel Xeon).", "HSE06-D3(BJ) single point of a molecule in our DFT code, with a search for lower electronic states, 2 runs (28 to 55 atoms): 13 to 15 s each on one H100.", "ωB97M-V single point of a molecule in our DFT code, with a search for lower electronic states, 2 runs (28 to 55 atoms): 16 to 36 s each on one H100.", "rev-vdW-DF2 single point of a molecule in our DFT code, with a search for lower electronic states (28 atoms): 85 s on 8 vCPUs (AMD EPYC 9755).", "RPBE single point of a molecule in our DFT code, with a search for lower electronic states (28 atoms): 23 s on 8 vCPUs (AMD EPYC 9755).", "rev-vdW-DF2 single point in our DFT code, with a search for lower electronic states (112 atoms): 35 s on 16 vCPUs (AMD EPYC).", "RPBE single point in our DFT code, with a search for lower electronic states (112 atoms): 21 s on 16 vCPUs (AMD EPYC).", "HSE06-D3(BJ) single point in our DFT code, with a search for lower electronic states (112 atoms): 17 s on one H200.", "ωB97M-V single point in our DFT code, with a search for lower electronic states (112 atoms): 28 s on one H200.", "rev-vdW-DF2 single points on 4 structures in our DFT code, with a search for lower electronic states (167 atoms): 430 s on 16 vCPUs (Intel Xeon 6975P-C).", "RPBE single points on 4 structures in our DFT code, with a search for lower electronic states (167 atoms): 365 s on 16 vCPUs (AMD EPYC 9755).", "HSE06-D3(BJ) single points on 4 structures in our DFT code, with a search for lower electronic states (167 atoms): 86 s on one H100.", "ωB97M-V single points on 4 structures in our DFT code, with a search for lower electronic states (167 atoms): 212 s on one H100.", "r²SCAN+rVV10 single points on 4 structures in our DFT code, with a search for lower electronic states (167 atoms): 1,399 s on 16 vCPUs (AMD EPYC).", "r²SCAN+rVV10 force constants by finite differences in our DFT code, 6 runs (55 to 167 atoms): 446 to 2,699 s each on 16 vCPUs (AMD EPYC, Intel Xeon, Intel Xeon 6975P-C).", "r²SCAN+rVV10 force constants by finite differences in our DFT code (28 atoms): 610 s on 8 vCPUs (AMD EPYC 9755)."]}